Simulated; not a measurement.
{"formula": "Ba6Sn7S20", "space_group": "C2/c", "property": "Mössbauer parameters", "of": {"nucleus": "119Sn"}, "method": {"name": "r²SCAN+rVV10", "program": "dft", "known_error": "In our tests its isomer shifts missed 27 measured ones by 0.12 mm/s on average, and its splittings were typically a quarter off, and too large for tin(II)."}, "notes": ["The parameters are for atoms at rest. Velocities are for the γ ray of 23.87 keV. The splitting has the sign of eQVzz, for the excited level's tabulated quadrupole moment Q of −132 mb (Stone, IAEA, INDC(NDS)-0833, 2021). A site's number counts its element's sites in the structure's order.", "The isomer shift is against CaSnO₃ or SnO₂, from the density at the nucleus by a straight line that is fitted to the measured shifts of 27 sites. How well it ranks similar crystals hasn't been tested.", "Spin–orbit coupling is left out, which can move the gradients at and beside Sn. In our tests it moved some heavy elements' by next to nothing, and Bi's in Bi₂Se₃ by over half.", "Where the asymmetry is near 1, the signs and Vzz's axis say little.", "The remaining notes are on the crystal's structure and ground state.", "The gap in r²SCAN+rVV10 is typically 20 to 30% too narrow, by our tests."], "values": {"sites": {"Sn1": {"isomer_shift_mm_per_s": 1.36, "quadrupole_splitting_mm_per_s": -0.73, "Vzz_1e21_V_per_m2": 8.72, "asymmetry": 0.22, "Vzz_axis": "at 90° to its shortest bond (to S)"}, "Sn2": {"isomer_shift_mm_per_s": 1.36, "quadrupole_splitting_mm_per_s": 1.77, "Vzz_1e21_V_per_m2": -19.3, "asymmetry": 0.83, "Vzz_axis": "at 20° to its shortest bond (to S)"}, "Sn3": {"isomer_shift_mm_per_s": 1.35, "quadrupole_splitting_mm_per_s": -1.38, "Vzz_1e21_V_per_m2": 14.7, "asymmetry": 0.93, "Vzz_axis": "at 84° to its shortest bond (to S)"}, "Sn4": {"isomer_shift_mm_per_s": 1.19, "quadrupole_splitting_mm_per_s": -0.34, "Vzz_1e21_V_per_m2": 4.03, "asymmetry": 0.22, "Vzz_axis": "towards a neighbouring S"}}, "mean_isomer_shift_mm_per_s": 1.3}, "structure": {"cell": {"a": 24.554, "b": 6.366, "c": 23.123, "beta": 89.57}, "sites": [["Ba", "8f", 0.0366, 0.2407, 0.4241], ["Ba", "8f", 0.1557, 0.1991, 0.2005], ["Ba", "8f", 0.236, 0.1833, 0.3983], ["Sn", "4e", 0, 0.6539, 0.25], ["Sn", "8f", 0.088, 0.3975, 0.5978], ["Sn", "8f", 0.1427, 0.2636, 0.823], ["Sn", "8f", 0.1737, 0.298, 0.9989], ["S", "8f", 0.0081, 0.2567, 0.5573], ["S", "8f", 0.0344, 0.406, 0.1819], ["S", "8f", 0.0623, 0.0779, 0.7866], ["S", "8f", 0.0981, 0.2262, 0.0709], ["S", "8f", 0.1292, 0.1075, 0.9209], ["S", "8f", 0.1341, 0.3714, 0.3302], ["S", "8f", 0.1538, 0.2914, 0.6669], ["S", "8f", 0.1587, 0.3294, 0.506], ["S", "8f", 0.222, 0.1011, 0.7857], ["S", "8f", 0.2395, 0.1723, 0.07]], "relaxed_in": "r²SCAN+rVV10", "starting_structure": "a measured one from the Crystallography Open Database"}, "ground_state": {"method": "r²SCAN+rVV10", "program": "dft", "energy_above_hull_meV_per_atom": 18, "magnetic_order": "none"}, "notes_on_the_results": {"notes": ["By Löwdin's projections, Sn1's valence shell holds 1.17 s and 1.93 p electrons, of which the p orbital along the axis of Vzz holds 0.62 electrons, and the two across it 0.65 each on average; Sn2's valence shell holds 1.16 s and 1.98 p electrons, of which the p orbital along the axis of Vzz holds 0.71 electrons, and the two across it 0.64 each on average; Sn3's valence shell holds 1.15 s and 1.97 p electrons, of which the p orbital along the axis of Vzz holds 0.62 electrons, and the two across it 0.67 each on average. These counts move charge from anions to cations, so they compare only between sites with like neighbours, and to about 0.03 electron. In our tests an imbalance of under 0.2 electron followed the gradient poorly. In a few test crystals an s electron was worth about +3.6 mm/s of shift, and a p electron −0.4."]}, "run_times": {"this_property": ["r²SCAN+rVV10 single point with electric field gradients (66 atoms, 24 k-points): 76 s on 16 vCPUs (AMD EPYC).", "r²SCAN+rVV10 single point (66 atoms, 24 k-points): 1.9 min on 16 vCPUs (AMD EPYC).", "Together these used 51 vCPU-minutes."]}}